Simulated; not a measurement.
{"formula": "Ta5Si3", "space_group": "I4/mcm", "property": "relaxed structure and ground state", "method": {"name": "AM05", "program": "VASP 6.6.1", "in_general": "The crystal is relaxed with density functional theory in VASP, a plane-wave PAW code, using AM05, a GGA functional, with spin. DFT starts from a learned potential's guess (PET-MAD or PET-OMat) where that lies near the starting structure, and from the starting structure too where the guess goes far. A few collinear magnetic orders are tried wherever a moment survives, and the relaxation keeps the starting symmetry unless such an order lowers it. All this is at 0 K, for perfectly ordered crystals, without zero-point energy, spin–orbit coupling, a Hubbard U or long-range dispersion forces. VASP gives the energies, forces and stresses, and our own optimiser moves the atoms and the cell, with the stress corrected for the finite cutoff."}, "structure": {"cell": {"a": 6.493, "c": 11.801}, "sites": [["Ta", "4c", 0, 0, 0], ["Ta", "16l", 0.1647, 0.6647, 0.1503], ["Si", "4a", 0, 0, 0.25], ["Si", "8h", 0.3699, 0.8699, 0]], "relaxed_in": "AM05", "starting_structure": "a measured one from the Crystallography Open Database", "before_relaxation": {"space_group": "I4/mcm", "cell": {"a": 6.517, "c": 11.873}, "sites": [["Ta", "4c", 0, 0, 0], ["Ta", "16l", 0.166, 0.666, 0.15], ["Si", "4a", 0, 0, 0.25], ["Si", "8h", 0.375, 0.875, 0]]}}, "values": {"volume_Å3_per_atom": 15.55, "density_g_per_cm3": 13.2, "formation_energy_eV_per_atom": -0.703, "band_gap_eV": 0.0, "magnetic_order": "none"}, "measured": ["Measured at an unlisted temperature: a = 6.517 Å and c = 11.873 Å (Planseeberichte für Pulvermetallurgie 9, 54, 1961; COD 1528331). The relaxed volume is 1.3% smaller. In the measured cell, the relaxed fractional coordinates put every atom within 0.05 Å of its measured place. One Si atom's nearest Si in the measured crystal lies at 2.30 Å, and in the relaxed one those two lie 2.39 Å apart. Either the calculation or the measurement may be at fault, since published coordinates are often much less sure than the cell."], "notes_on_the_results": {"notes": ["Relaxed Ta₅Si₃: space group I4/mcm, 16 atoms in the primitive cell, 15.55 Å³ per atom, 13.20 g/cm³", "Neighbours: Ta1 has 6 Si (4 at 2.55 and 2 at 2.95 Å) and 8 Ta at 3.00 Å. Ta2 has 5 Si (1 at 2.59, 2 at 2.62 and 2 at 2.70 Å) and 10 Ta at 2.83 to 3.43 Å. Si1 has 10 Ta (8 at 2.70 and 2 at 2.95 Å). Si2 has 1 Si at 2.39 Å and 8 Ta (2 at 2.55, 2 at 2.59 and 4 at 2.62 Å).", "Formation energy: −0.703 eV per atom, from bcc Ta (space group Im-3m) and Si (space group Fd-3m).", "Magnetism: no moments. No lower state came from starting with parallel spins.", "Band gap (AM05): none, so it is a metal. The density of states at the Fermi level, averaged over about 0.1 eV, is 0.35 per eV per atom."]}, "run_times": {"this_calculation": ["VASP, AM05 single point, 4 runs (16 atoms): from 34 s (5×5×5 k-mesh, light settings) to 66 s (5×5×5 k-mesh, spin-polarised, light settings) on 32 vCPUs, summing to 3.5 min.", "The learned potential PET-OMat, finite-difference Hessian to precondition DFT's relaxation, 2 runs (16 atoms): 7 to 9 s each on 4 vCPUs (Intel Xeon).", "VASP, AM05 relaxation, 2 runs (16 atoms, 3 steps): 2.1 min (75 k-points) and 2.3 min (200 k-points) on 32 vCPUs.", "VASP, AM05 single point with band energies (16 atoms, 200 k-points, bands at 61 k-points): 94 s on 32 vCPUs (AMD EPYC).", "Together these used 5.1 vCPU-hours."]}}